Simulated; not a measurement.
{"formula": "TiFeNiSn", "space_group": "F-43m", "property": "Bader charges", "method": {"name": "r²SCAN, with Bader's analysis of the density", "program": "our DFT code", "known_error": "In our tests on over 100 crystals, our DFT code's and VASP's mean charges of an element differed by 0.01 e in the median, and by about 0.3 e at most, in perchlorates, where our DFT code's match a calculation with all the electrons."}, "notes": ["A Bader charge is not an oxidation state: in a salt it's usually smaller, and in an alloy it also counts how the atoms share the space.", "Our own script averages the atoms' charges, and gives any maximum of the density on a bond between two like atoms of a non-metal or metalloid to those atoms.", "Electrons between the atoms, as in an electride, count as an atom's unless the density has a maximum there.", "The values leave out spin–orbit coupling.", "The remaining notes are on the crystal's structure and ground state.", "r²SCAN puts the magnetic metals Cr, Fe and Co too low in energy beside many of their compounds, so one that has been made can seem unstable, most of all where that element is among its competing phases.", "r²SCAN can give a metal moments that are too large, or that the real one lacks, and can choose the wrong order."], "caution": "The crystal's structure or ground state is in some doubt; see the notes after the results.", "structure": {"cell": {"a": 6.104}, "sites": [["Ti", "4a", 0, 0, 0], ["Fe", "4c", 0.25, 0.25, 0.25], ["Ni", "4d", 0.75, 0.75, 0.75], ["Sn", "4b", 0.5, 0.5, 0.5]], "relaxed_in": "r²SCAN", "starting_structure": "a calculated one from the Open Quantum Materials Database"}, "values": {"mean_charges_e": {"Ti": 1.29, "Fe": -0.45, "Ni": -0.7, "Sn": -0.14}, "mean_basin_volumes_Å3": {"Ti": 10.2, "Fe": 14.1, "Ni": 14.3, "Sn": 18.3}}, "ground_state": {"method": "r²SCAN", "program": "our DFT code", "energy_above_hull_meV_per_atom": 150, "magnetic_order": "antiferromagnetic"}, "notes_on_the_results": {"notes": ["The remaining notes are on the crystal's structure and ground state.", "In its magnetic order, a distortion strains the crystal by up to 0.3%, which is averaged out in the structure that is given."]}, "run_times": {"this_property": ["Our DFT code, r²SCAN single point with Bader charges (8 atoms, 2,048 k-points, spin-polarised): 66 s on 16 vCPUs (Intel Xeon)."]}}